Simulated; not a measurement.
{"formula": "PbO2", "space_group": "Pbcn", "property": "point defect", "of": {"defect": "S on O's site"}, "method": {"name": "r²SCAN supercell at one k-point, searched from several starting structures in PBEsol, corrected for its size, and set against HSE06's band edges", "program": "VASP 6.6.1, with our DFT code for the band edges and the permittivity, and pydefect 0.10.1 for the correction", "known_error": "This sort of defect wasn't checked systematically, but donors' levels deeper than 0.1 eV were 0.4 eV from measured ones on average, and anion vacancies' 0.6 eV; formation energies were 0.5 eV off for Schottky and Frenkel pairs, nearly all in halides, and a like calculation of neutral oxygen vacancies was 0.8 eV off; those tests had no host whose gap r²SCAN closes."}, "notes": ["Charges from +4 to −2 were calculated, in a supercell of 48 atoms whose images lie 9.5 Å apart. There, at one mean-value k-point, away from Γ, VASP relaxed 22 defect structures with PBEsol, and then, with r²SCAN, the best at each charge that the defect held. A relaxation stops, often at its first step in the second functional, once it is predicted to gain under 4 meV more in the first or 8 meV in the second, and that gain is counted. One that runs out of steps may have up to 50 meV left. The size correction (after Kumagai and Oba) uses a static permittivity of 18 to 23 by axis, from our DFT code's perturbation theory with r²SCAN. That functional gives this crystal next to no gap, so the permittivity is a rough one, from a coarse k-mesh that avoids the points of high symmetry, and with the response to a field in HSE06.", "An electron that might trap itself beside it wasn't sought. Only the nearest neighbours are listed, so longer bonds may be left out.", "The values leave out spin–orbit coupling."], "caution": "Some of these results are doubtful; see the notes after them.", "structure": {"cell": {"a": 5.044, "b": 5.949, "c": 5.479}, "sites": [["Pb", "4c", 0, 0.179, 0.25], ["O", "8d", 0.2325, 0.0958, 0.5722]], "relaxed_in": "r²SCAN", "starting_structure": "a measured one from the Crystallography Open Database"}, "values": {"stable_charges": null, "transition_levels": null, "formation_energy_with_fermi_level_at_valence_band_top_eV": null, "formation_energy_with_fermi_level_in_mid_gap_eV": null}, "ground_state": {"method": "r²SCAN", "program": "our DFT code", "energy_above_hull_meV_per_atom": 0, "magnetic_order": "none"}, "notes_on_the_results": {"notes": ["The band edges are HSE06's, by our DFT code, 0.2 eV apart. Aligned by the mean electrostatic potential, HSE06's valence-band top lies 0.69 eV below r²SCAN's, and its conduction-band bottom 0.46 eV below r²SCAN's, whose bands overlap by 0.03 eV with the supercell's settings. Since its bands meet or nearly do, r²SCAN's edges needn't be the same states as HSE06's, so whatever rests on them is rough. Unless it is said below, a deep level stays put while those edges move, so its depth changes by that edge's shift.", "The defect's levels aren't settled, since at a charge of +4 the whole cell rearranged. Started from the same rearrangement, the perfect supercell gains nothing that matters in PBEsol, so the rearrangement is the defect's own, and reaches too far for this cell.", "The study goes on without counting those runs of the defect, so none of the numbers below is settled. As the Fermi level rises through the gap, the defect's charge goes from +1 to 0. (+1/0) isn't settled: at a charge of +1, a further electron may well be held like the one before it, but this method can't show by how much. It isn't known whether the defect can turn negative.", "At a charge of 0, it has 3 Pb at 2.43 to 2.55 Å and 4 O at 2.70 to 2.95 Å, where O had 3 Pb at 2.14 to 2.24 Å and 3 O at 2.73 to 2.98 Å, and lies 0.5 Å off the site.", "Formation energy, not settled: 0.35 eV or less with the Fermi level in mid-gap (0.27 eV or less at the valence-band top and 0.35 eV or less at the conduction-band bottom), with chemical potentials, counted from the elements at 0 K, of −6.18 eV for S and −0.25 eV for O, in equilibrium with solid Pb₃O₄ from the Materials Project and solid Pb₂O(SO₄) from the Materials Project. By these energies the crystal can't form from O₂ at 1000 K and 1 bar (−1.10 eV for O), so the growth that needs the least of that gas is taken, whether or not it is the best.", "At a charge of +4 at least one starting structure didn't settle, or rearranged the whole cell, and is left out.", "Another form of this crystal is 2 meV per atom lower, so this one may be unstable to a distortion that this supercell can't hold.", "The remaining notes are on the crystal's structure and ground state.", "The ground state's bands, in r²SCAN, touch or overlap only slightly, and that functional can close a real gap."]}, "run_times": {"this_property": ["Our DFT code, r²SCAN single point (12 atoms, 54 k-points): 4 s on 4 vCPUs (AMD EPYC 9R45).", "Our DFT code, HSE06 single point with band energies, 3 runs (12 atoms, 108 k-points, bands at 4 k-points): 75 to 94 s each on 16 vCPUs (AMD EPYC), summing to 4.3 min.", "Our DFT code, r²SCAN single point with band energies (12 atoms, 108 k-points, bands at 4 k-points): 5 s on 4 vCPUs (AMD EPYC 9R45).", "Our DFT code, r²SCAN DFPT permittivity and Born charges with their ground state, stopped by an error (12 atoms, 54 k-points): 2.1 min on 16 vCPUs (AMD EPYC).", "Our DFT code, HSE06 DFPT permittivity and Born charges with their ground state (12 atoms, 54 k-points): 6.7 min on 16 vCPUs (Intel Xeon 6975P-C).", "Our DFT code, r²SCAN DFPT Γ-point phonons with their ground state (12 atoms, 54 k-points): 12 min on 16 vCPUs (Intel Xeon).", "pydefect, finite-size charge corrections, 22 runs: 2 to 3 s each on 4 vCPUs, summing to 49 s.", "Its runs, timed or not, include those on the perfect crystal, and any on an element, but not those behind its hull of competing phases."]}}